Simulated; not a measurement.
{"formula": "HoScO3", "space_group": "Pnma", "property": "relaxed structure and formation energy", "method": {"name": "r²SCAN", "program": "our DFT code", "known_error": "On compounds of trivalent lanthanides with 4f in the core in our tests, it missed measured volumes by 1.5% and five formation enthalpies by 0.1 eV per atom on average. Its competing phases and elements may have used one too. Put on one zero, their energies agreed within 0.13 meV per atom in nine of ten, but about one magnetic run in fifty ended in another state."}, "notes": ["A learned potential took the relaxation's first steps, and DFT finished it. No distortion of lower symmetry was looked for, except any that an order of spins or orbitals brings, so the crystal may be unstable against one.", "The hull is built from a list of measured and predicted phases of these elements, in the same method. Most of those were relaxed by a learned potential and then loosely by DFT, which in a few left the potential's cell as it was.", "A label such as O1 counts that element's sites, in the structure's order.", "Ho is calculated as trivalent, with its 4f electrons held in the core, so their moment and levels are left out. Its PAW file is pslibrary's, regenerated with an added f projector that was set by agreement with VASP.", "Holding 4f in the core leaves false steps in formation energy from one lanthanide to the next. In our tests against measurement, and relative to La₂O₃, the sesquioxides in plain r²SCAN are bound too weakly by 0.4 eV for each Pr, 0.25 for Nd and 0.1 for Sm, and too strongly by up to 0.1 for Tb to Er and 0.2 for Tm. Gd's and Lu's, with 4f in the valence, are 0.15 and 0.2 too weak on that scale. The steps are smaller in alloys. The energy above the hull mostly cancels these steps. A frozen 4f shell overstates the lanthanides' contraction. In our r²SCAN tests against measured cells, insulators' volumes were typically 2% too large with Pr or Nd and 1 to 2% too small with Dy to Tm, against 0.5% too large with Y, La or Lu.", "The gap in r²SCAN is usually too narrow, but the 4f levels that are left out, above all Pr's and Tb's, can really lie inside a wide gap, and make the real one narrower still."], "values": {"formation_energy_eV_per_atom": -3.886, "energy_above_hull_meV_per_atom": 21, "band_gap_eV": 5.12, "gap_is_direct": true, "least_direct_gap_eV": 5.12, "density_g_per_cm3": 7.08, "volume_Å3_per_atom": 12.1, "magnetic_order_without_4f_moments": "none", "dimensions_of_bonding": 3, "is_polar": false, "nearest_neighbours_Å": {"Sc–O": 2.07, "Ho–O": 2.21}, "neighbours": {"Ho": "8 O (6 at 2.21 to 2.52 and 2 at 2.86 Å) [1 more O at 3.37 Å]", "Sc": "6 O (2 at 2.07, 2 at 2.10 and 2 at 2.13 Å) [ScO₆ octahedron, angles 87 to 93°]", "O1": "2 Sc at 2.13 Å and 2 Ho at 2.21 and 2.30 Å", "O2": "2 Sc at 2.07 and 2.10 Å and 3 Ho (1 at 2.24, 1 at 2.52 and 1 at 2.86 Å)"}, "shortest_distances_of_other_pairs_Å": {"Ho–Sc": 3.17, "Ho–Ho": 3.77, "Sc–Sc": 3.92}, "lowest_mixture_of_other_formulas": [{"formula": "Ho3ScO6", "space_group": "R-3", "share_of_atoms": 0.667, "formation_energy_eV_per_atom": -3.931, "structure_is_from": "the Materials Project"}, {"formula": "Sc2O3", "space_group": "Ia-3", "share_of_atoms": 0.333, "formation_energy_eV_per_atom": -3.857, "structure_is_from": "the Materials Project"}], "energy_above_that_mixture_meV_per_atom": 21}, "measured": ["Measured at an unlisted temperature: a = 5.715 Å, b = 7.901 Å and c = 5.429 Å (Liferovich and Mitchell, Journal of Solid State Chemistry 177, 2188, 2004; COD 1534047). The relaxed volume is 1.3% smaller. In the measured cell, the relaxed fractional coordinates put every atom within 0.08 Å of its measured place.", "The measured optical gap is 5.95 eV, extrapolated as a direct gap, at an unstated temperature, by spectroscopic ellipsometry, on a film, taken here to be of the form with space group Pnma (Christen et al., Applied Physics Letters, 2006). The calculation holds the 4f electrons of Ho in the core, and so leaves out their levels, which may set a measured gap.", "Measured on HoScO3 (Pnma): band gap 5.95 eV (film, ellipsometry).", "Measured: volume 12.26 Å³/atom (diffraction)."], "structure": {"cell": {"a": 5.691, "b": 7.894, "c": 5.388}, "sites": [["Ho", "4c", 0.064, 0.25, 0.4789], ["Sc", "4a", 0, 0, 0], ["O", "4c", 0.4416, 0.25, 0.6327], ["O", "8d", 0.1933, 0.5694, 0.6903]], "relaxed_in": "r²SCAN", "before_relaxation": {"source": "a measured one from the Crystallography Open Database", "space_group": "Pnma", "cell": {"a": 5.715, "b": 7.901, "c": 5.429}, "sites": [["Ho", "4c", 0.0615, 0.25, 0.4825], ["Sc", "4a", 0, 0, 0], ["O", "4c", 0.4439, 0.25, 0.6196], ["O", "8d", 0.1946, 0.5661, 0.6916]]}}, "notes_on_the_results": {"notes": ["Through its 8 O, Ho shares faces with 2 Sc, edges with 4 Ho and 4 Sc, and corners with 6 Ho and 2 Sc. Through its 6 O, Sc shares faces with 2 Ho, edges with 4 Ho, and corners with 2 Ho and 6 Sc (Sc–O–Sc 136 to 140°).", "The formation energy is relative to hcp Ho (taken without spin, though weak 5d moments would lower that metal by about 20 meV per atom in r²SCAN with 4f frozen), hcp Sc (ferromagnetic in r²SCAN, unlike the real metal; the moments lower that metal by about 40 meV per Sc atom) and O₂ molecules.", "Only estimates put some other structures of this formula higher, so one may still be lower. They rest on stored DFT results in VASP's r²SCAN, shifted by a fit to the scale of our DFT code's r²SCAN. Only the shift depends on structures that a learned potential relaxed. The nearest are in space groups P6_3cm and P6_3/mmc, and are estimated to lie about 10 and 25 meV per atom higher.", "The relaxed crystal is itself among the listed phases, one from the Materials Project, and the Materials Project or the COD lists a sample in its space group.", "No moments survive from a start with parallel spins.", "The band gap is direct, at Γ."]}, "run_times": {"relaxation_and_ground_state": ["Our DFT code, r²SCAN single point, 2 runs (20 atoms): 11 s (36 k-points, spin-polarised) and 24 s (180 k-points) on 4 vCPUs (Intel Xeon).", "Our DFT code, r²SCAN relaxation (20 atoms, 36 k-points, 7 steps): 6 s on 16 vCPUs (AMD EPYC).", "Our DFT code, r²SCAN single point with band energies, 2 runs (20 atoms, 36 k-points): 9 s (bands at 4 k-points) and 23 s (bands at 70 k-points) on 4 vCPUs (Intel Xeon 6975P-C).", "Together these used 6.1 vCPU-minutes."]}}